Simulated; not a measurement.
{"series": "Ions by the loss of Cl from InCl₃₋ₙ(NH2)ₙ, in the gas", "what_changes": "the number of Cl ligands that NH2 replaces, n", "about": "These values are gathered from the members' own records, and the series may have further members that aren't given here. A pair of members is compared in the methods that have both. The methods disagree on it if two put it in opposite orders, each by more than any stated margin, and it's otherwise too close to tell if one is within that margin. Signs are counted likewise. A percentage is null where the mean size is within the margin. Agreement between methods doesn't show that they're right.", "quantities": [{"quantity": "the threshold at 0 K of dissociative attachment, with the electron on what is lost, in eV", "methods_and_checks": ["A threshold is the least energy that an electron has to bring for the parts at rest, with no barrier or resonance calculated, and a negative one means that the step gives out energy. Single points in PySCF, in a triple-zeta basis with diffuse functions (quadruple zeta for CCSD(T)), on ωB97X-D3(BJ) structures, with a shared spin–orbit shift and, unless the value is vertical, zero-point energy. A member may never have been made. Each ion has the lowest form that any start reached. Other isomers weren't searched for, and may lie lower. Thresholds of attachment aren't checked against measurements."], "members": [{"member": "e⁻ + InCl3 → InCl2 + Cl⁻", "ωB97M-V": 0.1, "PBE0-D3(BJ)": 0.07, "r²SCAN-D4": 0.03, "B2GP-PLYP-D3(BJ)": 0.08, "CCSD(T)": 0.15}, {"member": "e⁻ + InCl2(NH2) → InCl(NH2) + Cl⁻", "ωB97M-V": 0.3, "PBE0-D3(BJ)": 0.26, "r²SCAN-D4": 0.19, "B2GP-PLYP-D3(BJ)": 0.28, "CCSD(T)": 0.33}, {"member": "e⁻ + InCl(NH2)2 → In(NH2)2 + Cl⁻", "ωB97M-V": 0.5, "PBE0-D3(BJ)": 0.46, "r²SCAN-D4": 0.38, "B2GP-PLYP-D3(BJ)": 0.49, "CCSD(T)": 0.53}], "agreement": {"margin": 0.05, "all methods": {"on_each_member's_sign": {"agree": 2, "disagree": 0, "too_close_to_tell": 1}, "on_each_pair's_order": {"agree": 3, "disagree": 0}}, "PBE0-D3(BJ) against ωB97M-V": {"on_each_member's_sign": {"agree": 3, "disagree": 0}, "on_each_pair's_order": {"agree": 3, "disagree": 0}, "mean_difference": -0.0367, "mean_absolute_difference_as_percent_of_the_mean_size": 12.2, "mean_absolute_difference_in_changes_between_members_as_percent_of_their_mean_size": 2.5}, "r²SCAN-D4 against ωB97M-V": {"on_each_member's_sign": {"agree": 2, "disagree": 0, "too_close_to_tell": 1}, "on_each_pair's_order": {"agree": 3, "disagree": 0}, "mean_difference": -0.1, "mean_absolute_difference_as_percent_of_the_mean_size": 33.3, "mean_absolute_difference_in_changes_between_members_as_percent_of_their_mean_size": 12.5}, "B2GP-PLYP-D3(BJ) against ωB97M-V": {"on_each_member's_sign": {"agree": 3, "disagree": 0}, "on_each_pair's_order": {"agree": 3, "disagree": 0}, "mean_difference": -0.0167, "mean_absolute_difference_as_percent_of_the_mean_size": 5.6, "mean_absolute_difference_in_changes_between_members_as_percent_of_their_mean_size": 2.5}, "CCSD(T) against ωB97M-V": {"on_each_member's_sign": {"agree": 3, "disagree": 0}, "on_each_pair's_order": {"agree": 3, "disagree": 0}, "mean_difference": 0.0367, "mean_absolute_difference_as_percent_of_the_mean_size": 12.2, "mean_absolute_difference_in_changes_between_members_as_percent_of_their_mean_size": 5.0}}}, {"quantity": "the threshold at 0 K of dissociative ionisation, in eV", "methods_and_checks": ["A threshold is the least energy that an electron has to bring for the parts at rest, with no barrier or resonance calculated, and a negative one means that the step gives out energy. Single points in PySCF, in a triple-zeta basis with diffuse functions (quadruple zeta for CCSD(T)), on ωB97X-D3(BJ) structures, with a shared spin–orbit shift and, unless the value is vertical, zero-point energy. A member may never have been made. Each ion has the lowest form that any start reached. Other isomers weren't searched for, and may lie lower. The check that follows covers only the members that are marked as within it. On 16 measured thresholds of dissociative ionisation (of halomethanes, three hydrides and three carbonyls), ωB97M-V is off by a mean of 0.25 eV (2.1%), which passes the limit of 3% that was set beforehand, as do its trends."], "members": [{"member": "e⁻ + InCl3 → InCl2⁺ + Cl + 2 e⁻", "ωB97M-V": 11.78, "PBE0-D3(BJ)": 11.73, "r²SCAN-D4": 11.84, "B2GP-PLYP-D3(BJ)": 11.72, "CCSD(T)": 11.8}, {"member": "e⁻ + InCl2(NH2) → InCl(NH2)⁺ + Cl + 2 e⁻", "ωB97M-V": 11.29, "PBE0-D3(BJ)": 11.21, "r²SCAN-D4": 11.31, "B2GP-PLYP-D3(BJ)": 11.22, "CCSD(T)": 11.3}, {"member": "e⁻ + InCl(NH2)2 → In(NH2)2⁺ + Cl + 2 e⁻", "ωB97M-V": 10.72, "PBE0-D3(BJ)": 10.64, "r²SCAN-D4": 10.73, "B2GP-PLYP-D3(BJ)": 10.66, "CCSD(T)": 10.75}], "agreement": {"margin": 0.05, "all methods": {"on_each_member's_sign": {"agree": 3, "disagree": 0}, "on_each_pair's_order": {"agree": 3, "disagree": 0}}, "PBE0-D3(BJ) against ωB97M-V": {"on_each_member's_sign": {"agree": 3, "disagree": 0}, "on_each_pair's_order": {"agree": 3, "disagree": 0}, "mean_difference": -0.07, "mean_absolute_difference_as_percent_of_the_mean_size": 0.6, "mean_absolute_difference_in_changes_between_members_as_percent_of_their_mean_size": 2.8}, "r²SCAN-D4 against ωB97M-V": {"on_each_member's_sign": {"agree": 3, "disagree": 0}, "on_each_pair's_order": {"agree": 3, "disagree": 0}, "mean_difference": 0.03, "mean_absolute_difference_as_percent_of_the_mean_size": 0.3, "mean_absolute_difference_in_changes_between_members_as_percent_of_their_mean_size": 4.7}, "B2GP-PLYP-D3(BJ) against ωB97M-V": {"on_each_member's_sign": {"agree": 3, "disagree": 0}, "on_each_pair's_order": {"agree": 3, "disagree": 0}, "mean_difference": -0.0633, "mean_absolute_difference_as_percent_of_the_mean_size": 0.6, "mean_absolute_difference_in_changes_between_members_as_percent_of_their_mean_size": 0.9}, "CCSD(T) against ωB97M-V": {"on_each_member's_sign": {"agree": 3, "disagree": 0}, "on_each_pair's_order": {"agree": 3, "disagree": 0}, "mean_difference": 0.02, "mean_absolute_difference_as_percent_of_the_mean_size": 0.2, "mean_absolute_difference_in_changes_between_members_as_percent_of_their_mean_size": 1.9}}}, {"quantity": "the threshold at 0 K of dissociative attachment, with the electron on what remains, in eV", "methods_and_checks": ["A threshold is the least energy that an electron has to bring for the parts at rest, with no barrier or resonance calculated, and a negative one means that the step gives out energy. Single points in PySCF, in a triple-zeta basis with diffuse functions (quadruple zeta for CCSD(T)), on ωB97X-D3(BJ) structures, with a shared spin–orbit shift and, unless the value is vertical, zero-point energy. A member may never have been made. Each ion has the lowest form that any start reached. Other isomers weren't searched for, and may lie lower. Thresholds of attachment aren't checked against measurements."], "members": [{"member": "e⁻ + InCl3 → InCl2⁻ + Cl", "ωB97M-V": 0.38, "PBE0-D3(BJ)": 0.38, "r²SCAN-D4": 0.4, "B2GP-PLYP-D3(BJ)": 0.25, "CCSD(T)": 0.32}, {"member": "e⁻ + InCl2(NH2) → InCl(NH2)⁻ + Cl", "ωB97M-V": 1.31, "PBE0-D3(BJ)": 1.32, "r²SCAN-D4": 1.31, "B2GP-PLYP-D3(BJ)": 1.2, "CCSD(T)": 1.23}, {"member": "e⁻ + InCl(NH2)2 → In(NH2)2⁻ + Cl", "ωB97M-V": 2.28, "PBE0-D3(BJ)": 2.29, "r²SCAN-D4": 2.25, "B2GP-PLYP-D3(BJ)": 2.18, "CCSD(T)": 2.18}], "agreement": {"margin": 0.05, "all methods": {"on_each_member's_sign": {"agree": 3, "disagree": 0}, "on_each_pair's_order": {"agree": 3, "disagree": 0}}, "PBE0-D3(BJ) against ωB97M-V": {"on_each_member's_sign": {"agree": 3, "disagree": 0}, "on_each_pair's_order": {"agree": 3, "disagree": 0}, "mean_difference": 0.00667, "mean_absolute_difference_as_percent_of_the_mean_size": 0.5, "mean_absolute_difference_in_changes_between_members_as_percent_of_their_mean_size": 0.5}, "r²SCAN-D4 against ωB97M-V": {"on_each_member's_sign": {"agree": 3, "disagree": 0}, "on_each_pair's_order": {"agree": 3, "disagree": 0}, "mean_difference": -0.00333, "mean_absolute_difference_as_percent_of_the_mean_size": 1.3, "mean_absolute_difference_in_changes_between_members_as_percent_of_their_mean_size": 2.6}, "B2GP-PLYP-D3(BJ) against ωB97M-V": {"on_each_member's_sign": {"agree": 3, "disagree": 0}, "on_each_pair's_order": {"agree": 3, "disagree": 0}, "mean_difference": -0.113, "mean_absolute_difference_as_percent_of_the_mean_size": 8.6, "mean_absolute_difference_in_changes_between_members_as_percent_of_their_mean_size": 1.6}, "CCSD(T) against ωB97M-V": {"on_each_member's_sign": {"agree": 3, "disagree": 0}, "on_each_pair's_order": {"agree": 3, "disagree": 0}, "mean_difference": -0.08, "mean_absolute_difference_as_percent_of_the_mean_size": 6.0, "mean_absolute_difference_in_changes_between_members_as_percent_of_their_mean_size": 2.1}}}]}